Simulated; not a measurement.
{"material": "amorphous Si₀.₈Ge₀.₂O₂ on 4H-SiC", "family": "amorphous insulators on GaN and silicon carbide", "design": {"channel": "4H-SiC", "host": "Si", "guest": "Ge", "share": 0.2, "nitrogen": 0}, "what": "one periodic stack of amorphous Si₀.₈Ge₀.₂O₂ and 4H-SiC(0001), with two interfaces", "formula": "C120Ge7H24O82Si148", "method": "Quenched from the melt with the learned potential PET-MAD, and partly relaxed in r²SCAN with the channel's inner planes held. The barriers use this stack's line-up, HSE06 edges for the channel, and dielectric-dependent PBE0 edges for the vibrating glass. The channel is two mirrored halves, whose backs are capped with hydrogen and face each other across a gap.", "check_against_measurements": {"summary": "Barriers for holes were compared with 18 photoemission values from three groups, mostly of simple oxides on GaN. A change of insulator within one group's values was 0.63 eV off, against 1.03 eV for predicting no change, but among the metal oxides alone it was hardly better than predicting no change. Barriers for electrons failed the same check (1.6 eV off, no better than no change), and oxynitrides, the interface's own dipole and the other properties are unchecked.", "properties": {"barrier for holes": {"bar": "missed, with an error in a change of 0.63 eV, where 0.5 was allowed and predicting no change gives 1.03", "least_change_taken_as_resolved": "0.65 eV"}}, "failed": {"barrier for electrons": "an error in a change of 1.63 eV, against a bar of 0.50 and 1.60 for predicting no change"}}, "known_limit": "Against 12 measured cases on GaN and SiC, ten of this method's conduction edges were within about 0.8 eV, as often high as low. MgO's was about 3 eV too low, and that of an oxide of Al and Ti 1.5 eV too high. So a change in the barrier for electrons between insulators was no better than predicting none.", "caveats": ["By our own rule, a cell is partly crystallised if its cations' strongest Bragg peak is over half a perfect crystal's. Glassy ones have 0.15 to 0.4 of it, and some lie between.", "The hybrid's gaps of these glasses can miss those of real films by about 2 eV either way. Silica's is 9.9 eV against a measured 8.9 (Afanas'ev and Stesmans, 2000), and MgO's barriers on GaN are 2.3 eV for holes and 0.1 for electrons, against a measured 1.2 and 2.8 (Supardan and colleagues, 2019)."], "against_photoemission": "This very pair wasn't compared. In the check's SiO₂ on 4H-SiC, the insulator's conduction edge over the channel's valence edge is 0.13 eV above one group's measured value, and the barrier for holes is 0.88 eV above one group's measured value. This design may miss by another amount.", "quench_ps": 13.8, "partly_crystallised": false, "strongest_bragg_peak_of_the_cations": 0.194, "barriers_ev": {"electrons": 2.208, "holes": 3.545}, "r2scan_gap_at_one_k_point_ev": 2.509, "largest_force_left_ev_angstrom": 0.135, "structure_from_learned_potential": {"lattice_angstrom": [[9.228, 5.328, 0.0], [-9.228, 5.328, 0.0], [0.0, 0.0, 45.477]], "sites_fractional": [["Si", 0.0005, 0.5013, 0.6032], ["Si", 0.167, 0.8445, 0.6047], ["Si", 0.9999, 0.0045, 0.6005], ["Si", 0.1634, 0.3355, 0.6026], ["Si", 0.3399, 0.6673, 0.6043], ["Si", 0.3331, 0.1703, 0.6021], ["Si", 0.5005, 0.4983, 0.6034], ["Si", 0.6685, 0.8372, 0.6008], ["Si", 0.5, 0.0019, 0.603], ["Si", 0.6652, 0.3361, 0.6041], ["Si", 0.8351, 0.6742, 0.6012], ["Si", 0.8355, 0.1715, 0.6021], ["C", 0.17, 0.6731, 0.5922], ["C", 0.3342, 0.0035, 0.5891], ["C", 0.1669, 0.1704, 0.5887], ["C", 0.3339, 0.4995, 0.5895], ["C", 0.5006, 0.8357, 0.589], ["C", 0.5006, 0.3343, 0.5887], ["C", 0.6644, 0.6669, 0.5882], ["C", 0.8339, 0.0047, 0.5875], ["C", 0.6668, 0.17, 0.5899], ["C", 0.8336, 0.5035, 0.5901], ["C", 0.0024, 0.8382, 0.5876], ["C", 0.0002, 0.3371, 0.5874], ["Si", 0.1675, 0.6681, 0.5485], ["Si", 0.3333, 0.0003, 0.5475], ["Si", 0.1667, 0.1675, 0.5471], ["Si", 0.3334, 0.4998, 0.5476], ["Si", 0.4997, 0.8335, 0.5473], ["Si", 0.5002, 0.3335, 0.5473], ["Si", 0.6658, 0.6662, 0.547], ["Si", 0.8335, 0.001, 0.5466], ["Si", 0.6665, 0.1674, 0.5477], ["Si", 0.8332, 0.5002, 0.5477], ["Si", 0.0008, 0.834, 0.5468], ["Si", 0.0, 0.3339, 0.5468], ["C", 0.1667, 0.5, 0.5335], ["C", 0.3333, 0.8333, 0.5335], ["C", 0.1667, 1.0, 0.5335], ["C", 0.3333, 0.3333, 0.5335], ["C", 0.5, 0.6667, 0.5335], ["C", 0.5, 0.1667, 0.5335], ["C", 0.6667, 0.5, 0.5335], ["C", 0.8333, 0.8333, 0.5335], ["C", 0.6667, 1.0, 0.5335], ["C", 0.8333, 0.3333, 0.5335], ["C", 0.0, 0.6667, 0.5335], ["C", 0.0, 0.1667, 0.5335], ["Si", 0.1667, 0.5, 0.4919], ["Si", 0.3333, 0.8333, 0.4919], ["Si", 0.1667, 1.0, 0.4919], ["Si", 0.3333, 0.3333, 0.4919], ["Si", 0.5, 0.6667, 0.4919], ["Si", 0.5, 0.1667, 0.4919], ["Si", 0.6667, 0.5, 0.4919], ["Si", 0.8333, 0.8333, 0.4919], ["Si", 0.6667, 1.0, 0.4919], ["Si", 0.8333, 0.3333, 0.4919], ["Si", 0.0, 0.6667, 0.4919], ["Si", 0.0, 0.1667, 0.4919], ["C", 0.1667, 0.6667, 0.478], ["C", 0.3333, 0.0, 0.478], ["C", 0.1667, 0.1667, 0.478], ["C", 0.3333, 0.5, 0.478], ["C", 0.5, 0.8333, 0.478], ["C", 0.5, 0.3333, 0.478], ["C", 0.6667, 0.6667, 0.478], ["C", 0.8333, 0.0, 0.478], ["C", 0.6667, 0.1667, 0.478], ["C", 0.8333, 0.5, 0.478], ["C", 0.0, 0.8333, 0.478], ["C", 0.0, 0.3333, 0.478], ["Si", 0.1667, 0.6667, 0.4365], ["Si", 0.3333, 0.0, 0.4365], ["Si", 0.1667, 0.1667, 0.4365], ["Si", 0.3333, 0.5, 0.4365], ["Si", 0.5, 0.8333, 0.4365], ["Si", 0.5, 0.3333, 0.4365], ["Si", 0.6667, 0.6667, 0.4365], ["Si", 0.8333, 0.0, 0.4365], ["Si", 0.6667, 0.1667, 0.4365], ["Si", 0.8333, 0.5, 0.4365], ["Si", 0.0, 0.8333, 0.4365], ["Si", 0.0, 0.3333, 0.4365], ["C", 1.0, 0.5, 0.4228], ["C", 0.1667, 0.8333, 0.4228], ["C", 0.0, 0.0, 0.4228], ["C", 0.1667, 0.3333, 0.4228], ["C", 0.3333, 0.6667, 0.4228], ["C", 0.3333, 0.1667, 0.4228], ["C", 0.5, 0.5, 0.4228], ["C", 0.6667, 0.8333, 0.4228], ["C", 0.5, 1.0, 0.4228], ["C", 0.6667, 0.3333, 0.4228], ["C", 0.8333, 0.6667, 0.4228], ["C", 0.8333, 0.1667, 0.4228], ["Si", 1.0, 0.5, 0.3811], ["Si", 0.1667, 0.8333, 0.3811], ["Si", 0.0, 0.0, 0.3811], ["Si", 0.1667, 0.3333, 0.3811], ["Si", 0.3333, 0.6667, 0.3811], ["Si", 0.3333, 0.1667, 0.3811], ["Si", 0.5, 0.5, 0.3811], ["Si", 0.6667, 0.8333, 0.3811], ["Si", 0.5, 1.0, 0.3811], ["Si", 0.6667, 0.3333, 0.3811], ["Si", 0.8333, 0.6667, 0.3811], ["Si", 0.8333, 0.1667, 0.3811], ["C", 0.1667, 0.6667, 0.3673], ["C", 0.3333, 0.0, 0.3673], ["C", 0.1667, 0.1667, 0.3673], ["C", 0.3333, 0.5, 0.3673], ["C", 0.5, 0.8333, 0.3673], ["C", 0.5, 0.3333, 0.3673], ["C", 0.6667, 0.6667, 0.3673], ["C", 0.8333, 0.0, 0.3673], ["C", 0.6667, 0.1667, 0.3673], ["C", 0.8333, 0.5, 0.3673], ["C", 0.0, 0.8333, 0.3673], ["C", 0.0, 0.3333, 0.3673], ["H", 0.1667, 0.6667, 0.3437], ["H", 0.3333, 0.0, 0.3437], ["H", 0.1667, 0.1667, 0.3437], ["H", 0.3333, 0.5, 0.3437], ["H", 0.5, 0.8333, 0.3437], ["H", 0.5, 0.3333, 0.3437], ["H", 0.6667, 0.6667, 0.3437], ["H", 0.8333, 0.0, 0.3437], ["H", 0.6667, 0.1667, 0.3437], ["H", 0.8333, 0.5, 0.3437], ["H", 0.0, 0.8333, 0.3437], ["H", 0.0, 0.3333, 0.3437], ["Si", 0.9956, 0.5017, 0.0007], ["Si", 0.1692, 0.8314, 0.9984], ["Si", 0.0011, 0.0024, 0.0002], ["Si", 0.1717, 0.3378, 0.9997], ["Si", 0.3316, 0.6673, 0.9995], ["Si", 0.3354, 0.1736, 0.0002], ["Si", 0.5037, 0.5052, 0.0029], ["Si", 0.6744, 0.8387, 0.9985], ["Si", 0.5012, 0.0081, 0.9994], ["Si", 0.6669, 0.3364, 0.0027], ["Si", 0.8334, 0.666, 0.0018], ["Si", 0.8335, 0.1711, 0.9996], ["C", 0.1659, 0.6667, 0.0138], ["C", 0.3319, 0.0026, 0.0127], ["C", 0.1669, 0.1691, 0.0137], ["C", 0.3345, 0.504, 0.0145], ["C", 0.5027, 0.8372, 0.0112], ["C", 0.5006, 0.3357, 0.0154], ["C", 0.67, 0.6726, 0.0142], ["C", 0.8353, 0.0046, 0.0136], ["C", 0.6677, 0.169, 0.0143], ["C", 0.8331, 0.5015, 0.0163], ["C", 0.003, 0.8348, 0.0127], ["C", 0.0027, 0.3366, 0.0124], ["Si", 0.1663, 0.6667, 0.0553], ["Si", 0.3327, 0.0003, 0.0549], ["Si", 0.1666, 0.167, 0.0553], ["Si", 0.3329, 0.5007, 0.0557], ["Si", 0.5008, 0.8341, 0.0544], ["Si", 0.4999, 0.3333, 0.0562], ["Si", 0.6673, 0.6681, 0.0557], ["Si", 0.8334, 0.0008, 0.0552], ["Si", 0.6668, 0.1666, 0.0556], ["Si", 0.8335, 0.5003, 0.0565], ["Si", 0.0012, 0.8336, 0.055], ["Si", 0.0007, 0.3338, 0.055], ["C", 0.1667, 0.5, 0.0691], ["C", 0.3333, 0.8333, 0.0691], ["C", 0.1667, 1.0, 0.0691], ["C", 0.3333, 0.3333, 0.0691], ["C", 0.5, 0.6667, 0.0691], ["C", 0.5, 0.1667, 0.0691], ["C", 0.6667, 0.5, 0.0691], ["C", 0.8333, 0.8333, 0.0691], ["C", 0.6667, 1.0, 0.0691], ["C", 0.8333, 0.3333, 0.0691], ["C", 0.0, 0.6667, 0.0691], ["C", 0.0, 0.1667, 0.0691], ["Si", 0.1667, 0.5, 0.1107], ["Si", 0.3333, 0.8333, 0.1107], ["Si", 0.1667, 1.0, 0.1107], ["Si", 0.3333, 0.3333, 0.1107], ["Si", 0.5, 0.6667, 0.1107], ["Si", 0.5, 0.1667, 0.1107], ["Si", 0.6667, 0.5, 0.1107], ["Si", 0.8333, 0.8333, 0.1107], ["Si", 0.6667, 1.0, 0.1107], ["Si", 0.8333, 0.3333, 0.1107], ["Si", 0.0, 0.6667, 0.1107], ["Si", 0.0, 0.1667, 0.1107], ["C", 0.1667, 0.6667, 0.1246], ["C", 0.3333, 0.0, 0.1246], ["C", 0.1667, 0.1667, 0.1246], ["C", 0.3333, 0.5, 0.1246], ["C", 0.5, 0.8333, 0.1246], ["C", 0.5, 0.3333, 0.1246], ["C", 0.6667, 0.6667, 0.1246], ["C", 0.8333, 0.0, 0.1246], ["C", 0.6667, 0.1667, 0.1246], ["C", 0.8333, 0.5, 0.1246], ["C", 0.0, 0.8333, 0.1246], ["C", 0.0, 0.3333, 0.1246], ["Si", 0.1667, 0.6667, 0.1661], ["Si", 0.3333, 0.0, 0.1661], ["Si", 0.1667, 0.1667, 0.1661], ["Si", 0.3333, 0.5, 0.1661], ["Si", 0.5, 0.8333, 0.1661], ["Si", 0.5, 0.3333, 0.1661], ["Si", 0.6667, 0.6667, 0.1661], ["Si", 0.8333, 0.0, 0.1661], ["Si", 0.6667, 0.1667, 0.1661], ["Si", 0.8333, 0.5, 0.1661], ["Si", 0.0, 0.8333, 0.1661], ["Si", 0.0, 0.3333, 0.1661], ["C", 1.0, 0.5, 0.1798], ["C", 0.1667, 0.8333, 0.1798], ["C", 0.0, 0.0, 0.1798], ["C", 0.1667, 0.3333, 0.1798], ["C", 0.3333, 0.6667, 0.1798], ["C", 0.3333, 0.1667, 0.1798], ["C", 0.5, 0.5, 0.1798], ["C", 0.6667, 0.8333, 0.1798], ["C", 0.5, 1.0, 0.1798], ["C", 0.6667, 0.3333, 0.1798], ["C", 0.8333, 0.6667, 0.1798], ["C", 0.8333, 0.1667, 0.1798], ["Si", 1.0, 0.5, 0.2215], ["Si", 0.1667, 0.8333, 0.2215], ["Si", 0.0, 0.0, 0.2215], ["Si", 0.1667, 0.3333, 0.2215], ["Si", 0.3333, 0.6667, 0.2215], ["Si", 0.3333, 0.1667, 0.2215], ["Si", 0.5, 0.5, 0.2215], ["Si", 0.6667, 0.8333, 0.2215], ["Si", 0.5, 1.0, 0.2215], ["Si", 0.6667, 0.3333, 0.2215], ["Si", 0.8333, 0.6667, 0.2215], ["Si", 0.8333, 0.1667, 0.2215], ["C", 0.1667, 0.6667, 0.2353], ["C", 0.3333, 0.0, 0.2353], ["C", 0.1667, 0.1667, 0.2353], ["C", 0.3333, 0.5, 0.2353], ["C", 0.5, 0.8333, 0.2353], ["C", 0.5, 0.3333, 0.2353], ["C", 0.6667, 0.6667, 0.2353], ["C", 0.8333, 0.0, 0.2353], ["C", 0.6667, 0.1667, 0.2353], ["C", 0.8333, 0.5, 0.2353], ["C", 0.0, 0.8333, 0.2353], ["C", 0.0, 0.3333, 0.2353], ["H", 0.1667, 0.6667, 0.2589], ["H", 0.3333, 0.0, 0.2589], ["H", 0.1667, 0.1667, 0.2589], ["H", 0.3333, 0.5, 0.2589], ["H", 0.5, 0.8333, 0.2589], ["H", 0.5, 0.3333, 0.2589], ["H", 0.6667, 0.6667, 0.2589], ["H", 0.8333, 0.0, 0.2589], ["H", 0.6667, 0.1667, 0.2589], ["H", 0.8333, 0.5, 0.2589], ["H", 0.0, 0.8333, 0.2589], ["H", 0.0, 0.3333, 0.2589], ["Si", 0.8964, 0.1656, 0.8171], ["O", 0.8239, 0.2561, 0.8287], ["O", 0.3972, 0.3981, 0.9182], ["O", 0.6561, 0.3369, 0.6403], ["Si", 0.7058, 0.3091, 0.8291], ["Si", 0.0625, 0.5953, 0.7627], ["O", 0.0129, 0.4898, 0.8609], ["O", 0.5, 0.0346, 0.9643], ["Si", 0.9674, 0.0071, 0.8354], ["O", 0.5023, 0.484, 0.6394], ["O", 0.9287, 0.1815, 0.7825], ["O", 0.0392, 0.5096, 0.7957], ["O", 0.4791, 0.3084, 0.6936], ["O", 0.8247, 0.8409, 0.684], ["Ge", 0.0657, 0.4674, 0.8957], ["O", 0.5469, 0.7268, 0.8469], ["O", 0.2542, 0.5368, 0.6894], ["O", 0.3093, 0.1756, 0.7366], ["O", 0.1634, 0.874, 0.6405], ["Si", 0.4884, 0.0301, 0.9287], ["O", 0.2039, 0.3471, 0.9636], ["O", 0.3138, 0.6627, 0.9634], ["O", 0.1057, 0.7519, 0.8318], ["O", 0.8696, 0.8139, 0.9193], ["O", 0.5506, 0.1687, 0.8253], ["O", 0.7069, 0.6449, 0.7854], ["O", 0.2547, 0.7014, 0.765], ["Ge", 0.2287, 0.0342, 0.6634], ["O", 0.4967, 0.9961, 0.6386], ["Ge", 0.1241, 0.8585, 0.8005], ["Si", 0.2493, 0.7369, 0.9408], ["O", 0.6673, 0.6084, 0.8791], ["O", 0.1366, 0.0805, 0.689], ["O", 0.495, 0.498, 0.9672], ["Si", 0.2772, 0.0664, 0.8911], ["O", 0.0436, 0.1881, 0.8352], ["O", 0.9846, 0.993, 0.6368], ["Si", 0.8169, 0.1671, 0.9281], ["O", 0.4865, 0.8328, 0.7983], ["O", 0.7832, 0.476, 0.9184], ["O", 0.7655, 0.906, 0.7677], ["O", 0.8249, 0.6426, 0.966], ["O", 0.0804, 0.4987, 0.7355], ["O", 0.7146, 0.5575, 0.6841], ["Si", 0.6217, 0.072, 0.7271], ["Ge", 0.5819, 0.4139, 0.664], ["O", 0.1422, 0.9178, 0.903], ["O", 0.1376, 0.3314, 0.6383], ["Ge", 0.7291, 0.5012, 0.7707], ["O", 0.6941, 0.8476, 0.6364], ["O", 0.1778, 0.3164, 0.7217], ["O", 0.3452, 0.2087, 0.9645], ["O", 0.9914, 0.9956, 0.9642], ["O", 0.5004, 0.6832, 0.7573], ["O", 0.7045, 0.3746, 0.8619], ["Si", 0.3947, 0.6632, 0.6744], ["O", 0.7865, 0.1159, 0.7348], ["Si", 0.8532, 0.9217, 0.9418], ["Si", 0.4262, 0.7822, 0.7644], ["Si", 0.4356, 0.7748, 0.8307], ["O", 0.618, 0.0645, 0.6914], ["Si", 0.9765, 0.8398, 0.8917], ["O", 0.0553, 0.7528, 0.7699], ["O", 0.5064, 0.9241, 0.7436], ["O", 0.5646, 0.4091, 0.7507], ["O", 0.7251, 0.7005, 0.731], ["O", 0.8528, 0.1883, 0.638], ["O", 0.7257, 0.4273, 0.8057], ["O", 0.3161, 0.0594, 0.8575], ["O", 0.0323, 0.9501, 0.8102], ["Si", 0.6936, 0.6874, 0.6967], ["Si", 0.1616, 0.1577, 0.7216], ["O", 0.402, 0.8099, 0.6843], ["Si", 0.671, 0.7351, 0.7613], ["Ge", 0.1071, 0.5897, 0.8292], ["Si", 0.537, 0.588, 0.8602], ["O", 0.8404, 0.7069, 0.6364], ["O", 0.8781, 0.5148, 0.7532], ["Si", 0.4691, 0.9733, 0.6736], ["O", 0.1344, 0.6222, 0.9175], ["O", 0.6527, 0.1074, 0.9169], ["Si", 0.3572, 0.3593, 0.9523], ["O", 0.3692, 0.6587, 0.639], ["O", 0.5376, 0.6635, 0.6868], ["O", 0.1814, 0.8141, 0.9624], ["O", 0.9585, 0.9359, 0.8668], ["O", 0.8095, 0.9912, 0.8265], ["O", 0.9403, 0.6845, 0.8786], ["O", 0.2004, 0.4264, 0.8913], ["Si", 0.9936, 0.3311, 0.6522], ["O", 0.6789, 0.3527, 0.9668], ["O", 0.0134, 0.0617, 0.7406], ["Si", 0.8771, 0.0659, 0.7555], ["Si", 0.8162, 0.4964, 0.9526], ["O", 0.9228, 0.319, 0.9126], ["Si", 0.4827, 0.2702, 0.7288], ["Si", 0.839, 0.8504, 0.6492], ["O", 0.7058, 0.8477, 0.9624], ["Si", 0.2955, 0.3522, 0.8892], ["O", 0.2849, 0.6244, 0.8346], ["O", 0.9957, 0.476, 0.6388], ["O", 0.8288, 0.1788, 0.9639], ["O", 0.9639, 0.4997, 0.965], ["O", 0.3543, 0.0195, 0.685], ["O", 0.5725, 0.188, 0.7356], ["Ge", 0.7784, 0.5274, 0.8828], ["O", 0.4021, 0.4302, 0.8604], ["O", 0.3271, 0.1757, 0.6381], ["O", 0.8592, 0.0454, 0.9203], ["O", 0.3115, 0.9814, 0.8023], ["Si", 0.4025, 0.0256, 0.8326], ["O", 0.2176, 0.1806, 0.8896], ["O", 0.3846, 0.8585, 0.9216], ["Si", 0.1238, 0.4249, 0.7102], ["O", 0.9892, 0.332, 0.6872], ["O", 0.4363, 0.9065, 0.8482], ["O", 0.4131, 0.1131, 0.913]]}, "structure_after_r2scan": {"lattice_angstrom": [[9.228, 5.328, 0.0], [-9.228, 5.328, 0.0], [0.0, 0.0, 45.477]], "sites_fractional": [["Si", 0.999, 0.4975, 0.6032], ["Si", 0.1657, 0.8396, 0.6041], ["Si", 0.9975, 0.9999, 0.6007], ["Si", 0.1619, 0.3316, 0.6023], ["Si", 0.3376, 0.6624, 0.604], ["Si", 0.3316, 0.1664, 0.6021], ["Si", 0.4987, 0.4943, 0.6031], ["Si", 0.6667, 0.8335, 0.6009], ["Si", 0.4985, 0.9976, 0.6027], ["Si", 0.6631, 0.3314, 0.6036], ["Si", 0.8333, 0.6707, 0.6013], ["Si", 0.8335, 0.1674, 0.6016], ["C", 0.1685, 0.669, 0.592], ["C", 0.3333, 0.0003, 0.589], ["C", 0.165, 0.1663, 0.5888], ["C", 0.3323, 0.4958, 0.5892], ["C", 0.4988, 0.8317, 0.589], ["C", 0.4988, 0.3307, 0.5885], ["C", 0.6629, 0.6636, 0.5882], ["C", 0.8323, 0.0012, 0.5875], ["C", 0.665, 0.1659, 0.5896], ["C", 0.8323, 0.5003, 0.5903], ["C", 0.001, 0.8346, 0.5876], ["C", 0.9988, 0.3339, 0.5872], ["Si", 0.1672, 0.6673, 0.5485], ["Si", 0.3332, 0.9998, 0.5475], ["Si", 0.1662, 0.1666, 0.5472], ["Si", 0.3332, 0.499, 0.5476], ["Si", 0.4996, 0.8327, 0.5474], ["Si", 0.4998, 0.3327, 0.5473], ["Si", 0.6654, 0.6655, 0.5471], ["Si", 0.8333, 0.0005, 0.5467], ["Si", 0.6662, 0.1667, 0.5476], ["Si", 0.833, 0.4998, 0.5478], ["Si", 0.0006, 0.8336, 0.5469], ["Si", 0.9999, 0.3335, 0.5468], ["C", 0.1667, 0.5, 0.5335], ["C", 0.3333, 0.8333, 0.5335], ["C", 0.1667, 1.0, 0.5335], ["C", 0.3333, 0.3333, 0.5335], ["C", 0.5, 0.6667, 0.5335], ["C", 0.5, 0.1667, 0.5335], ["C", 0.6667, 0.5, 0.5335], ["C", 0.8333, 0.8333, 0.5335], ["C", 0.6667, 1.0, 0.5335], ["C", 0.8333, 0.3333, 0.5335], ["C", 0.0, 0.6667, 0.5335], ["C", 0.0, 0.1667, 0.5335], ["Si", 0.1667, 0.5, 0.4919], ["Si", 0.3333, 0.8333, 0.4919], ["Si", 0.1667, 1.0, 0.4919], ["Si", 0.3333, 0.3333, 0.4919], ["Si", 0.5, 0.6667, 0.4919], ["Si", 0.5, 0.1667, 0.4919], ["Si", 0.6667, 0.5, 0.4919], ["Si", 0.8333, 0.8333, 0.4919], ["Si", 0.6667, 1.0, 0.4919], ["Si", 0.8333, 0.3333, 0.4919], ["Si", 0.0, 0.6667, 0.4919], ["Si", 0.0, 0.1667, 0.4919], ["C", 0.1667, 0.6667, 0.478], ["C", 0.3333, 0.0, 0.478], ["C", 0.1667, 0.1667, 0.478], ["C", 0.3333, 0.5, 0.478], ["C", 0.5, 0.8333, 0.478], ["C", 0.5, 0.3333, 0.478], ["C", 0.6667, 0.6667, 0.478], ["C", 0.8333, 0.0, 0.478], ["C", 0.6667, 0.1667, 0.478], ["C", 0.8333, 0.5, 0.478], ["C", 0.0, 0.8333, 0.478], ["C", 0.0, 0.3333, 0.478], ["Si", 0.1667, 0.6667, 0.4365], ["Si", 0.3333, 0.0, 0.4365], ["Si", 0.1667, 0.1667, 0.4365], ["Si", 0.3333, 0.5, 0.4365], ["Si", 0.5, 0.8333, 0.4365], ["Si", 0.5, 0.3333, 0.4365], ["Si", 0.6667, 0.6667, 0.4365], ["Si", 0.8333, 0.0, 0.4365], ["Si", 0.6667, 0.1667, 0.4365], ["Si", 0.8333, 0.5, 0.4365], ["Si", 0.0, 0.8333, 0.4365], ["Si", 0.0, 0.3333, 0.4365], ["C", 1.0, 0.5, 0.4228], ["C", 0.1667, 0.8333, 0.4228], ["C", 0.0, 0.0, 0.4228], ["C", 0.1667, 0.3333, 0.4228], ["C", 0.3333, 0.6667, 0.4228], ["C", 0.3333, 0.1667, 0.4228], ["C", 0.5, 0.5, 0.4228], ["C", 0.6667, 0.8333, 0.4228], ["C", 0.5, 1.0, 0.4228], ["C", 0.6667, 0.3333, 0.4228], ["C", 0.8333, 0.6667, 0.4228], ["C", 0.8333, 0.1667, 0.4228], ["Si", 1.0, 0.5, 0.3811], ["Si", 0.1667, 0.8333, 0.3811], ["Si", 0.0, 0.0, 0.3811], ["Si", 0.1667, 0.3333, 0.3811], ["Si", 0.3333, 0.6667, 0.3811], ["Si", 0.3333, 0.1667, 0.3811], ["Si", 0.5, 0.5, 0.3811], ["Si", 0.6667, 0.8333, 0.3811], ["Si", 0.5, 1.0, 0.3811], ["Si", 0.6667, 0.3333, 0.3811], ["Si", 0.8333, 0.6667, 0.3811], ["Si", 0.8333, 0.1667, 0.3811], ["C", 0.1667, 0.6667, 0.3673], ["C", 0.3333, 0.0, 0.3673], ["C", 0.1667, 0.1667, 0.3673], ["C", 0.3333, 0.5, 0.3673], ["C", 0.5, 0.8333, 0.3673], ["C", 0.5, 0.3333, 0.3673], ["C", 0.6667, 0.6667, 0.3673], ["C", 0.8333, 0.0, 0.3673], ["C", 0.6667, 0.1667, 0.3673], ["C", 0.8333, 0.5, 0.3673], ["C", 0.0, 0.8333, 0.3673], ["C", 0.0, 0.3333, 0.3673], ["H", 0.1667, 0.6667, 0.3437], ["H", 0.3333, 0.0, 0.3437], ["H", 0.1667, 0.1667, 0.3437], ["H", 0.3333, 0.5, 0.3437], ["H", 0.5, 0.8333, 0.3437], ["H", 0.5, 0.3333, 0.3437], ["H", 0.6667, 0.6667, 0.3437], ["H", 0.8333, 0.0, 0.3437], ["H", 0.6667, 0.1667, 0.3437], ["H", 0.8333, 0.5, 0.3437], ["H", 0.0, 0.8333, 0.3437], ["H", 0.0, 0.3333, 0.3437], ["Si", 0.9939, 0.4981, 0.0003], ["Si", 0.1681, 0.8276, 0.9982], ["Si", 0.9999, 0.9986, 0.9999], ["Si", 0.1706, 0.3344, 0.9995], ["Si", 0.3304, 0.6637, 0.9996], ["Si", 0.3342, 0.1698, 0.0003], ["Si", 0.502, 0.5016, 0.0025], ["Si", 0.6733, 0.835, 0.9984], ["Si", 0.5002, 0.0044, 0.9994], ["Si", 0.6649, 0.3326, 0.0028], ["Si", 0.832, 0.6623, 0.0014], ["Si", 0.8321, 0.1673, 0.9995], ["C", 0.1645, 0.6633, 0.0138], ["C", 0.331, 0.9993, 0.0126], ["C", 0.1654, 0.1655, 0.0136], ["C", 0.3337, 0.5012, 0.0145], ["C", 0.5019, 0.8342, 0.0111], ["C", 0.4994, 0.3329, 0.0154], ["C", 0.6685, 0.669, 0.014], ["C", 0.8345, 0.0016, 0.0135], ["C", 0.6665, 0.1658, 0.0143], ["C", 0.8321, 0.4985, 0.0162], ["C", 0.0019, 0.8315, 0.0125], ["C", 0.0016, 0.3337, 0.0122], ["Si", 0.1658, 0.6658, 0.0552], ["Si", 0.3324, 0.9997, 0.0548], ["Si", 0.1661, 0.1663, 0.0552], ["Si", 0.3328, 0.5002, 0.0556], ["Si", 0.5008, 0.8335, 0.0544], ["Si", 0.4997, 0.3329, 0.0561], ["Si", 0.667, 0.6674, 0.0555], ["Si", 0.8332, 0.0003, 0.0551], ["Si", 0.6666, 0.1661, 0.0556], ["Si", 0.8333, 0.4999, 0.0564], ["Si", 0.001, 0.8329, 0.0549], ["Si", 0.0006, 0.3334, 0.0548], ["C", 0.1667, 0.5, 0.0691], ["C", 0.3333, 0.8333, 0.0691], ["C", 0.1667, 1.0, 0.0691], ["C", 0.3333, 0.3333, 0.0691], ["C", 0.5, 0.6667, 0.0691], ["C", 0.5, 0.1667, 0.0691], ["C", 0.6667, 0.5, 0.0691], ["C", 0.8333, 0.8333, 0.0691], ["C", 0.6667, 1.0, 0.0691], ["C", 0.8333, 0.3333, 0.0691], ["C", 0.0, 0.6667, 0.0691], ["C", 0.0, 0.1667, 0.0691], ["Si", 0.1667, 0.5, 0.1107], ["Si", 0.3333, 0.8333, 0.1107], ["Si", 0.1667, 1.0, 0.1107], ["Si", 0.3333, 0.3333, 0.1107], ["Si", 0.5, 0.6667, 0.1107], ["Si", 0.5, 0.1667, 0.1107], ["Si", 0.6667, 0.5, 0.1107], ["Si", 0.8333, 0.8333, 0.1107], ["Si", 0.6667, 1.0, 0.1107], ["Si", 0.8333, 0.3333, 0.1107], ["Si", 0.0, 0.6667, 0.1107], ["Si", 0.0, 0.1667, 0.1107], ["C", 0.1667, 0.6667, 0.1246], ["C", 0.3333, 0.0, 0.1246], ["C", 0.1667, 0.1667, 0.1246], ["C", 0.3333, 0.5, 0.1246], ["C", 0.5, 0.8333, 0.1246], ["C", 0.5, 0.3333, 0.1246], ["C", 0.6667, 0.6667, 0.1246], ["C", 0.8333, 0.0, 0.1246], ["C", 0.6667, 0.1667, 0.1246], ["C", 0.8333, 0.5, 0.1246], ["C", 0.0, 0.8333, 0.1246], ["C", 0.0, 0.3333, 0.1246], ["Si", 0.1667, 0.6667, 0.1661], ["Si", 0.3333, 0.0, 0.1661], ["Si", 0.1667, 0.1667, 0.1661], ["Si", 0.3333, 0.5, 0.1661], ["Si", 0.5, 0.8333, 0.1661], ["Si", 0.5, 0.3333, 0.1661], ["Si", 0.6667, 0.6667, 0.1661], ["Si", 0.8333, 0.0, 0.1661], ["Si", 0.6667, 0.1667, 0.1661], ["Si", 0.8333, 0.5, 0.1661], ["Si", 0.0, 0.8333, 0.1661], ["Si", 0.0, 0.3333, 0.1661], ["C", 1.0, 0.5, 0.1798], ["C", 0.1667, 0.8333, 0.1798], ["C", 0.0, 0.0, 0.1798], ["C", 0.1667, 0.3333, 0.1798], ["C", 0.3333, 0.6667, 0.1798], ["C", 0.3333, 0.1667, 0.1798], ["C", 0.5, 0.5, 0.1798], ["C", 0.6667, 0.8333, 0.1798], ["C", 0.5, 1.0, 0.1798], ["C", 0.6667, 0.3333, 0.1798], ["C", 0.8333, 0.6667, 0.1798], ["C", 0.8333, 0.1667, 0.1798], ["Si", 1.0, 0.5, 0.2215], ["Si", 0.1667, 0.8333, 0.2215], ["Si", 0.0, 0.0, 0.2215], ["Si", 0.1667, 0.3333, 0.2215], ["Si", 0.3333, 0.6667, 0.2215], ["Si", 0.3333, 0.1667, 0.2215], ["Si", 0.5, 0.5, 0.2215], ["Si", 0.6667, 0.8333, 0.2215], ["Si", 0.5, 1.0, 0.2215], ["Si", 0.6667, 0.3333, 0.2215], ["Si", 0.8333, 0.6667, 0.2215], ["Si", 0.8333, 0.1667, 0.2215], ["C", 0.1667, 0.6667, 0.2353], ["C", 0.3333, 0.0, 0.2353], ["C", 0.1667, 0.1667, 0.2353], ["C", 0.3333, 0.5, 0.2353], ["C", 0.5, 0.8333, 0.2353], ["C", 0.5, 0.3333, 0.2353], ["C", 0.6667, 0.6667, 0.2353], ["C", 0.8333, 0.0, 0.2353], ["C", 0.6667, 0.1667, 0.2353], ["C", 0.8333, 0.5, 0.2353], ["C", 0.0, 0.8333, 0.2353], ["C", 0.0, 0.3333, 0.2353], ["H", 0.1667, 0.6667, 0.2589], ["H", 0.3333, 0.0, 0.2589], ["H", 0.1667, 0.1667, 0.2589], ["H", 0.3333, 0.5, 0.2589], ["H", 0.5, 0.8333, 0.2589], ["H", 0.5, 0.3333, 0.2589], ["H", 0.6667, 0.6667, 0.2589], ["H", 0.8333, 0.0, 0.2589], ["H", 0.6667, 0.1667, 0.2589], ["H", 0.8333, 0.5, 0.2589], ["H", 0.0, 0.8333, 0.2589], ["H", 0.0, 0.3333, 0.2589], ["Si", 0.8946, 0.1429, 0.817], ["O", 0.8239, 0.2348, 0.8287], ["O", 0.3921, 0.384, 0.9178], ["O", 0.6516, 0.3268, 0.6399], ["Si", 0.7023, 0.2827, 0.8297], ["Si", 0.0565, 0.5708, 0.7629], ["O", 0.0081, 0.4713, 0.8614], ["O", 0.4981, 0.0277, 0.9642], ["Si", 0.9641, 0.9837, 0.8349], ["O", 0.4987, 0.4757, 0.6391], ["O", 0.9244, 0.1578, 0.7824], ["O", 0.0321, 0.4843, 0.7957], ["O", 0.4776, 0.2974, 0.6937], ["O", 0.8158, 0.8294, 0.6844], ["Ge", 0.0648, 0.4549, 0.8962], ["O", 0.54, 0.7045, 0.8452], ["O", 0.2478, 0.5237, 0.6895], ["O", 0.3045, 0.1572, 0.7361], ["O", 0.1627, 0.8668, 0.64], ["Si", 0.4865, 0.0204, 0.9288], ["O", 0.2024, 0.3414, 0.9634], ["O", 0.312, 0.6553, 0.9637], ["O", 0.0943, 0.7268, 0.8315], ["O", 0.8657, 0.8037, 0.919], ["O", 0.5486, 0.1399, 0.8261], ["O", 0.7041, 0.6214, 0.7853], ["O", 0.2492, 0.6762, 0.7651], ["Ge", 0.2298, 0.0244, 0.6628], ["O", 0.4954, 0.9879, 0.6382], ["Ge", 0.1178, 0.8349, 0.8003], ["Si", 0.2478, 0.7284, 0.9409], ["O", 0.6737, 0.5886, 0.8727], ["O", 0.1323, 0.0617, 0.6886], ["O", 0.4917, 0.4916, 0.9668], ["Si", 0.2731, 0.05, 0.8912], ["O", 0.0418, 0.1644, 0.8346], ["O", 0.9803, 0.9864, 0.6371], ["Si", 0.8142, 0.1572, 0.9283], ["O", 0.4788, 0.8177, 0.7984], ["O", 0.7689, 0.4645, 0.9185], ["O", 0.7622, 0.8821, 0.7675], ["O", 0.8221, 0.6366, 0.9657], ["O", 0.0736, 0.4749, 0.7358], ["O", 0.7095, 0.5468, 0.6828], ["Si", 0.6154, 0.0477, 0.7267], ["Ge", 0.5757, 0.4018, 0.6634], ["O", 0.1399, 0.9018, 0.9036], ["O", 0.1355, 0.3256, 0.638], ["Ge", 0.7229, 0.4749, 0.7714], ["O", 0.691, 0.8427, 0.6366], ["O", 0.1737, 0.2976, 0.7202], ["O", 0.3432, 0.2021, 0.9645], ["O", 0.9903, 0.9883, 0.9639], ["O", 0.4942, 0.6588, 0.7595], ["O", 0.7052, 0.3487, 0.8626], ["Si", 0.3867, 0.6502, 0.674], ["O", 0.7796, 0.0924, 0.7351], ["Si", 0.852, 0.913, 0.9416], ["Si", 0.4205, 0.7597, 0.7648], ["Si", 0.4269, 0.7523, 0.8303], ["O", 0.6159, 0.0409, 0.6911], ["Si", 0.974, 0.8212, 0.8923], ["O", 0.0525, 0.7301, 0.7694], ["O", 0.5006, 0.8979, 0.7429], ["O", 0.5598, 0.3838, 0.7514], ["O", 0.7118, 0.6754, 0.7305], ["O", 0.8503, 0.1835, 0.6375], ["O", 0.7167, 0.4005, 0.8066], ["O", 0.3117, 0.0403, 0.8577], ["O", 0.0263, 0.9271, 0.8091], ["Si", 0.6858, 0.6733, 0.6962], ["Si", 0.157, 0.1389, 0.7211], ["O", 0.3902, 0.7958, 0.6834], ["Si", 0.6655, 0.7109, 0.7616], ["Ge", 0.0993, 0.5667, 0.8291], ["Si", 0.534, 0.5654, 0.8574], ["O", 0.8375, 0.7027, 0.6365], ["O", 0.8718, 0.491, 0.7537], ["Si", 0.467, 0.9605, 0.673], ["O", 0.1378, 0.6114, 0.9173], ["O", 0.65, 0.0946, 0.9167], ["Si", 0.3546, 0.3517, 0.9521], ["O", 0.3638, 0.6476, 0.6386], ["O", 0.5294, 0.6506, 0.6866], ["O", 0.1802, 0.8069, 0.9621], ["O", 0.9577, 0.9119, 0.8661], ["O", 0.8065, 0.9689, 0.8264], ["O", 0.9434, 0.6653, 0.8808], ["O", 0.1932, 0.4062, 0.8908], ["Si", 0.9913, 0.3245, 0.6517], ["O", 0.6752, 0.347, 0.967], ["O", 0.009, 0.0425, 0.74], ["Si", 0.8718, 0.0427, 0.7554], ["Si", 0.8112, 0.4893, 0.9524], ["O", 0.917, 0.3107, 0.9129], ["Si", 0.478, 0.2499, 0.7283], ["Si", 0.8348, 0.8445, 0.6496], ["O", 0.7052, 0.8412, 0.9623], ["Si", 0.2903, 0.3344, 0.889], ["O", 0.2772, 0.6005, 0.8336], ["O", 0.9949, 0.4706, 0.6388], ["O", 0.825, 0.1709, 0.9638], ["O", 0.96, 0.4939, 0.9645], ["O", 0.3581, 0.014, 0.6843], ["O", 0.5634, 0.1624, 0.7344], ["Ge", 0.78, 0.5072, 0.8818], ["O", 0.3967, 0.4102, 0.8601], ["O", 0.3261, 0.1694, 0.6382], ["O", 0.8594, 0.0378, 0.9202], ["O", 0.3048, 0.9581, 0.8028], ["Si", 0.3959, 0.0016, 0.8332], ["O", 0.2128, 0.163, 0.8892], ["O", 0.3834, 0.8489, 0.9217], ["Si", 0.1187, 0.4066, 0.7097], ["O", 0.9844, 0.3185, 0.6867], ["O", 0.4228, 0.8785, 0.849], ["O", 0.4107, 0.1021, 0.9129]]}, "definitions": "The barrier for holes is the channel's valence edge less the insulator's, and that for electrons is the insulator's conduction edge less the channel's. By our own rule, the glass's valence edge passes over one filled level for every 20 anions, which in oxides usually puts it 0.2 to 0.7 eV under the highest, and with nitrogen can put it further. Its conduction edge passes over up to as many empty levels that are spread over fewer than ten atoms.", "run_times": ["r²SCAN and HSE06 on the channel's crystal (8 atoms): 8 s on 16 vCPUs (Intel Xeon).", "melt, quench and vibrations of the glass with PET-MAD, 6 runs (120 atoms): 2,476 to 2,564 s each on 4 vCPUs (AMD EPYC).", "r²SCAN relaxation of the glass in the DFT code, 5 runs (120 atoms): 98 to 581 s each on 16 vCPUs (AMD EPYC, Intel Xeon).", "levels of the glass in the DFT code, once with HSE06 and twice with dielectric-dependent PBE0, 5 runs (120 atoms): 268 to 457 s each on 16 vCPUs (AMD EPYC, Intel Xeon).", "r²SCAN relaxation of the glass in the DFT code, with no result: 325 s on 16 vCPUs (AMD EPYC).", "melt and quench of the insulator on the channel with PET-MAD, 10 runs (285 atoms): 797 to 1,622 s each on 16 vCPUs (AMD EPYC, Intel Xeon).", "r²SCAN relaxation of the stack in the DFT code, 10 runs (381 atoms): 174 to 792 s each on 16 vCPUs (AMD EPYC, Intel Xeon)."]}